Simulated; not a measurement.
{"formula": "La5Ge3N9", "space_group": "Aea2", "property": "spin–orbit splittings at the band edges", "method": {"name": "r²SCAN with spin–orbit coupling", "program": "dft", "known_error": "In our tests on 11 semiconductors with no atom heavier than tellurium, r²SCAN's split-off energies were typically 5% under the measured ones (in Carrier and Wei, arXiv:cond-mat/0403409), while its gaps are usually too narrow, and its spin splittings have had only one test against measurement (Sakano et al., arXiv:1205.3005)."}, "notes": ["The bands, and so the gap, were made self-consistent with spin–orbit coupling, with no atom moved.", "Coordinates of k are in the reciprocal axes of the conventional cell.", "The remaining notes are on the crystal's structure and ground state.", "The gap in r²SCAN is typically 20 to 30% too narrow, by our tests."], "values": {"r²SCAN_gap_without_the_coupling_eV": 2.42, "r²SCAN_gap_with_the_coupling_eV": 2.42, "valence_top_at": "Γ", "conduction_bottom_at": "near k = (0, 0, 0.67)", "valence_spin_splitting_meV": 0, "valence_spin_splitting_coefficient_α_eV_Å": "under 0.05", "conduction_spin_splitting_meV": 0}, "structure": {"cell": {"a": 16.454, "b": 11.774, "c": 10.812}, "sites": [["La", "4a", 0, 0, 0], ["La", "4a", 0, 0, 0.4128], ["La", "8b", 0.1111, 0.0003, 0.7046], ["La", "8b", 0.1258, 0.2384, 0.9346], ["La", "8b", 0.1298, 0.2431, 0.5056], ["La", "8b", 0.1613, 0.0138, 0.2094], ["Ge", "8b", 0.0156, 0.2597, 0.2093], ["Ge", "8b", 0.2268, 0.2711, 0.2153], ["Ge", "8b", 0.2483, 0.4651, 0.9622], ["N", "8b", 0.001, 0.1394, 0.5749], ["N", "8b", 0.0034, 0.3515, 0.349], ["N", "8b", 0.0511, 0.368, 0.7036], ["N", "8b", 0.1235, 0.2137, 0.1892], ["N", "8b", 0.1495, 0.0371, 0.4376], ["N", "8b", 0.15, 0.0318, 0.9639], ["N", "8b", 0.1998, 0.157, 0.693], ["N", "8b", 0.2344, 0.3965, 0.1146], ["N", "8b", 0.2451, 0.331, 0.3689]], "relaxed_in": "r²SCAN", "starting_structure": "a guess, made by putting other elements into another crystal's structure, and relaxing or resizing it with learned potentials"}, "ground_state": {"method": "r²SCAN", "program": "dft", "energy_above_hull_meV_per_atom": 0, "magnetic_order": "none"}, "notes_on_the_results": {"notes": ["Without the coupling, neither edge is a threefold level that lies clear of the other bands, so no split-off energy is given.", "Spins at the valence edge: the band's two branches lie within 1 meV of each other. Near Γ they have no splitting that is linear in k, or one with a coefficient under 0.05 eV Å. The fit gives about 0.045, which is too small to be resolved here.", "Spins at the conduction edge: the band's two branches lie within 1 meV of each other. The edge lies 0.194 Å⁻¹ from the zone-boundary point k = (0, 1, 0), where time reversal makes them meet, and 35 meV lower than the band there. That is more than the splitting, so the edge has been moved by something else, and no linear coefficient describes it."]}, "run_times": {"this_property": ["r²SCAN+SOC single point with band energies (68 atoms, 16 k-points, with a search for the band edges over many further k-points): 9.8 min on 16 vCPUs (AMD EPYC)."]}}